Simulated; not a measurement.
{"formula": "Ag2CrTi2S6", "space_group": "C2/m", "property": "altermagnetism and spin splitting", "method": {"name": "r²SCAN", "program": "dft", "known_error": "Its classing of a given order agreed with a second analysis for all 137 antiferromagnets in our tests, so it is as sure as the calculated order and structure."}, "notes": ["The remaining notes are on the crystal's structure and ground state.", "r²SCAN can choose the wrong magnetic order, or give one to a crystal that really has none."], "caution": "The crystal's structure or ground state is in some doubt; see the notes after the results.", "values": {"is_altermagnet": false, "largest_spin_moment_within_a_sphere_μB": 2.67}, "structure": {"cell": {"a": 5.996, "b": 10.659, "c": 8.139, "beta": 125.48}, "sites": [["Ag", "4g", 0, 0.1456, 0], ["Cr", "2c", 0, 0, 0.5], ["Ti", "4h", 0, 0.3506, 0.5], ["S", "4i", 0.498, 0, 0.72], ["S", "8j", 0.0005, 0.1652, 0.3007]], "relaxed_in": "r²SCAN", "starting_structure": "a calculated one from the Alexandria database"}, "ground_state": {"method": "r²SCAN", "program": "dft", "energy_above_hull_meV_per_atom": 39, "magnetic_order": "antiferromagnetic"}, "notes_on_the_results": {"notes": ["In the calculated order, spins are parallel out to 6.00 Å, and opposed in all of the Cr–Cr pairs at 6.11 Å and in all at 6.75 Å. The real crystal's pattern can be another.", "It isn't an altermagnet, since a translation takes one spin's atoms to the other's, which makes the two spins' bands the same at every k-point. None of the orders that were searched is one.", "The remaining notes are on the crystal's structure and ground state.", "The crystal's relaxation moved far from the starting structure.", "Calculated moments can open a gap as narrow as this crystal's in one that is really a metal, as r²SCAN's do in TaSe₂, though a real gap may also be wider."]}}